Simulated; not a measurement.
{"formula": "SrYPt4Si4", "space_group": "P4mm", "property": "Bader charges", "method": {"name": "r²SCAN, with Bader's analysis of the density", "program": "our DFT code", "known_error": "In our tests on over 100 crystals, our DFT code's and VASP's mean charges of an element differed by 0.01 e in the median, and by about 0.3 e at most, in perchlorates, where our DFT code's match a calculation with all the electrons."}, "notes": ["Sites are numbered by element in the order of the structure's list, and are given only where an element's atoms differ by 0.05 e or more.", "A Bader charge is not an oxidation state: in a salt it's usually smaller, and in an alloy it also counts how the atoms share the space.", "Our own script averages the atoms' charges, and gives any maximum of the density on a bond between two like atoms of a non-metal or metalloid to those atoms.", "Electrons between the atoms, as in an electride, count as an atom's unless the density has a maximum there.", "The values leave out spin–orbit coupling."], "values": {"mean_charges_e": {"Sr": 1.39, "Y": 1.82, "Pt": -1.68, "Si": 0.87}, "charges_of_unlike_sites_e": {"Pt1": -2.26, "Pt2": -1.88, "Pt3": -1.28, "Si1": 0.98, "Si2": 0.67, "Si3": 0.92}, "mean_basin_volumes_Å3": {"Sr": 16.5, "Y": 14.9, "Pt": 24.1, "Si": 12.4}}, "structure": {"cell": {"a": 4.23, "c": 9.909}, "sites": [["Sr", "1a", 0, 0, 0], ["Y", "1b", 0.5, 0.5, 0.4893], ["Pt", "1a", 0, 0, 0.3745], ["Pt", "1b", 0.5, 0.5, 0.1283], ["Pt", "2c", 0.5, 0, 0.7404], ["Si", "1a", 0, 0, 0.6147], ["Si", "1b", 0.5, 0.5, 0.8731], ["Si", "2c", 0.5, 0, 0.2514]], "relaxed_in": "r²SCAN", "starting_structure": "a calculated one, made by putting other elements into a structure from the Materials Project or the Crystallography Open Database and relaxing it with the learned potential PET-OMat"}, "ground_state": {"method": "r²SCAN", "program": "our DFT code", "energy_above_hull_meV_per_atom": 15, "magnetic_order": "none"}, "run_times": {"this_property": ["Our DFT code, r²SCAN single point with Bader charges (10 atoms, 486 k-points): 48 s on 4 vCPUs (AMD EPYC)."]}}